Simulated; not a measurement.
{"formula": "YCu5", "space_group": "F-43m", "property": "plasma frequency and Fermi velocity", "method": {"name": "r²SCAN", "program": "The DFT code and BoltzTraP2 26.3.1", "known_error": "In our tests on 28 metals, its plasma frequencies missed the measured ones by 13% in the median and were mostly too high, most of all in the magnets Fe and FeSn, at 1.7 and 2.6 times the measured."}, "notes": ["BoltzTraP2 interpolated the bands from 1330 irreducible k-points. The sums over the Fermi surface are at 300 K, without spin–orbit coupling. The plasma frequency is Drude's, unscreened. All electrons are taken to have one mean free path λ, which isn't calculated. Correlations that make electrons heavier are left out."], "caution": "The crystal's structure or ground state is in some doubt; see the notes after the results.", "structure": {"cell": {"a": 6.978}, "sites": [["Y", "4a", 0, 0, 0], ["Cu", "4c", 0.25, 0.25, 0.25], ["Cu", "16e", 0.6236, 0.6236, 0.6236]], "relaxed_in": "r²SCAN", "starting_structure": "a calculated one from the Alexandria database"}, "values": {"plasma_frequency_eV": 3.51, "rms_fermi_velocity_1e5_m_per_s": 3.44, "resistivity_times_mean_free_path_1e-16_ohm_m2": 16.4}, "ground_state": {"method": "r²SCAN", "program": "dft", "energy_above_hull_meV_per_atom": 26, "magnetic_order": "none"}, "notes_on_the_results": {"notes": ["On their own k-mesh, these sums have 0.56 states per eV and atom at the Fermi level.", "The remaining notes are on the crystal's structure and ground state.", "The crystal lies 26 meV per atom above another structure of this formula, a measured one (COD 2106139) in space group P6/mmm."]}, "run_times": {"this_property": ["r²SCAN single point with band energies, 7 runs (6 atoms, 8×8×8 k-mesh): from 9 s (bands at 45 k-points) to 36 s (bands at 320 k-points) on 4 vCPUs (AMD EPYC), summing to 2.7 min.", "r²SCAN single point with band energies, 2 runs (6 atoms, 8×8×8 k-mesh): 12 s (bands at 511 k-points) and 20 s (bands at 1,330 k-points) on 16 vCPUs (AMD EPYC).", "BoltzTraP2, band interpolation and Boltzmann transport, 5 runs (6 atoms, 3 bands): from 6 s (45 irreducible k-points) to 27 s (1,330 irreducible k-points) on 4 vCPUs (AMD EPYC), summing to 57 s.", "Together these used 23 vCPU-minutes."]}}